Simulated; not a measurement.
{"formula": "Na4FeCl6F", "space_group": "F-43m", "property": "magnetocrystalline anisotropy and orbital moments", "method": {"name": "r²SCAN with spin–orbit coupling, in the projected form, by second variation", "program": "dft", "known_error": "On insulators with first-row d³ or high-spin d⁵ ions in our tests, it missed the measured anisotropy by up to 0.35 meV per magnetic atom. On eight of those in the DFT code, second variation missed by up to 0.13 meV, which was half of that crystal's measured value, and gave the wrong sign for one with a tiny anisotropy. r²SCAN has no unique form for spins that can tilt. On 60 random magnets with small cells, in the DFT code but with older PAW data and coarser k-meshes, the spin–orbit part in its multicollinear form, which we trust less, differed from the projected form's by a median of 21%, and had the other sign for 6. In the projected form, second variation came within 10% of self-consistent runs for 56 of the 58 of those that had both."}, "notes": ["The anisotropy is for 0 K, and includes the dipolar energy. We haven't tested the orbital moments against measurements.", "The remaining notes are on the crystal's structure and ground state.", "In our tests on five chlorides and bromides, the gap in r²SCAN with a U was up to 1.5 eV too narrow. We have tested no fluoride, whose gap may be several eV too narrow.", "r²SCAN+U+rVV10 can choose the wrong magnetic order, or give one to a crystal that really has none."], "caution": "Some of these results are doubtful; see the notes after them.", "values": {"anisotropy_constant_MJ_per_m3": -0.0071, "anisotropy_energy_meV_per_magnetic_atom": -0.015, "easy_plane_at_right_angles_to": "c", "direction_is_clear_of_the_known_error": false, "orbital_moments_μB": {"spins along c": {"Fe": 0.028, "Cl": 0.003}, "spins along a": {"Fe": 0.028, "Cl": 0.003}}}, "structure": {"cell": {"a": 11}, "sites": [["Na", "16e", 0.3619, 0.3619, 0.3619], ["Fe", "4a", 0, 0, 0], ["Cl", "24f", 0.2189, 0, 0], ["F", "4c", 0.25, 0.25, 0.25]], "relaxed_in": "r²SCAN+U+rVV10 (U = 2.5 eV on Fe)", "starting_structure": "a calculated one, made by putting other elements into a structure from the Materials Project or the Crystallography Open Database and relaxing it with the learned potential PET-OMat"}, "ground_state": {"method": "r²SCAN+U+rVV10", "program": "dft", "energy_above_hull_meV_per_atom": 155, "magnetic_order": "antiferromagnetic"}, "notes_on_the_results": {"notes": ["In the calculated order, spins are opposed in 2/3 of the Fe–Fe pairs at 7.78 Å and in none at 11.00 Å. The real crystal's pattern can be another.", "Spin–orbit coupling is added to the collinear state by second variation. In r²SCAN the spin moments within atomic spheres are Fe ±4.03, Cl ±0.10 μB. This calculation leaves out the U, so its moments and gap differ from the ground state's. Without spin–orbit coupling, and on a rough k-mesh, the gap is about 1.8 eV.", "The spins come out lying in the plane at right angles to c. Along c they cost 0.0148 meV per magnetic atom more, so K = −0.0071 MJ/m³. K is less than semilocal functionals usually miss by in an insulator, so which direction is easier isn't settled. The order has less symmetry than the crystal, and this is for the domain whose spins are reversed by the shortest step along [011] and kept by that along [110].", "In meV per magnetic atom, the energy along a less that along c is made of −0.0013 from spin–orbit coupling in second variation and −0.0134 from the dipolar fields between the atoms (without a sample's shape). Half the change in each element's spin–orbit energy is Na +0.0000, Fe −0.0016, Cl +0.0002, F +0.0000. That splits what two elements cause together equally between them, and would add up to the first part if second order were exact.", "Orbital moments are means over a site's atoms, projected on orthogonalised (Löwdin) atomic orbitals, in second variation, and positive where parallel to the atom's spin.", "The dipolar part is summed over the spin density of the run without spin–orbit coupling. It leaves out each atom's field on itself, taking an atom to be all the points that lie nearest to it.", "In its projected form, r²SCAN sees the spin density only along the direction that is being tested, so a tilt of the spins away from that direction has no exchange field.", "The finest k-mesh has 144 points, with a smearing of 0.05 eV. The directions are compared by their free energies at that smearing. The PAW data and the cutoff, of 627 eV, are the defaults of the DFT code."]}, "run_times": {"this_property": ["r²SCAN single point (24 atoms, 18 k-points, spin-polarised): 12 s on 8 vCPUs (Intel Xeon).", "NumPy and SciPy, dipolar sum over the spin density: 16 s on 8 vCPUs (Intel Xeon).", "r²SCAN single point with force-theorem magnetic anisotropy, continued from the converged state, 2 runs (24 atoms, 18 k-points, spin-polarised): 54 s and 2.4 min (144-point k-mesh for the non-self-consistent bands) on 8 vCPUs (Intel Xeon).", "Together these used 30 vCPU-minutes."]}}